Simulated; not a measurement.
{"formula": "Sr2Pt(OH)8", "space_group": "P2_1/c", "property": "point defect", "of": {"defect": "O vacancy", "site_is_one_of": [["O", "4e", 0.0173, 0.1691, 0.8747], ["O", "4e", 0.118, 0.5616, 0.2478], ["O", "4e", 0.3471, 0.0263, 0.2354], ["O", "4e", 0.4423, 0.7298, 0.4725]]}, "method": {"name": "DD-RSH-CAM supercell at one k-point, with the atoms held where r²SCAN left them after a search in PBEsol, and corrected for its size", "program": "VASP 6.6.1, with our DFT code for the band gap and the permittivities, and pydefect 0.10.1 for the correction", "known_error": "Seven anion vacancies' levels were 0.2 eV from measured ones on average."}, "notes": ["Only the nearest neighbours are listed, so longer bonds may be left out.", "The remaining notes are on the crystal's structure and ground state.", "In our tests on compounds of Rh, Ir, Pd, Pt or Au with oxygen or a halogen, the gap in r²SCAN was typically 30 to 50% narrower than HSE06's, which may itself be too wide."], "caution": "Some of these results are doubtful; see the notes after them.", "values": {"host_band_gap_eV": 7.14, "stable_charges": [0], "further_charges_may_be_stable": true, "transition_levels": []}, "structure": {"cell": {"a": 5.973, "b": 11.013, "c": 5.987, "beta": 113.07}, "sites": [["Sr", "4e", 0.2726, 0.1277, 0.6049], ["Pt", "2a", 0, 0, 0], ["O", "4e", 0.0173, 0.1691, 0.8747], ["O", "4e", 0.118, 0.5616, 0.2478], ["O", "4e", 0.3471, 0.0263, 0.2354], ["O", "4e", 0.4423, 0.7298, 0.4725], ["H", "4e", 0.1471, 0.6924, 0.734], ["H", "4e", 0.2398, 0.6253, 0.3354], ["H", "4e", 0.3643, 0.7396, 0.0751], ["H", "4e", 0.4106, 0.0872, 0.1586]], "relaxed_in": "r²SCAN", "starting_structure": "a calculated one from the Materials Project"}, "ground_state": {"method": "r²SCAN", "program": "our DFT code", "energy_above_hull_meV_per_atom": 0, "magnetic_order": "none"}, "notes_on_the_results": {"notes": ["Charges from +2 to 0 were calculated, in a supercell of 114 atoms whose images lie 10.0 Å apart. There, at one mean-value k-point, away from Γ, VASP relaxed six defect structures with PBEsol, and then, with r²SCAN, the best at each charge that the defect held. A relaxation stops, often at its first step in the second functional, once it is predicted to gain under 4 meV more in the first or 8 meV in the second, and that gain is counted. One that runs out of steps may have up to 50 meV left. The size correction (after Kumagai and Oba) uses a static permittivity of 6.8 to 9.0 by axis. Of the four sites that O has, only three were calculated.", "VASP then ran DD-RSH-CAM on one of the defect's structures and on the perfect cell, with the atoms held. Those are the states that were stable in r²SCAN or might become so, and the hybrid hasn't tested any other charge. The valence-band top is the perfect cell's highest level, moved by r²SCAN's step from its k-point to the true top, and the gap of 7.1 eV is DD-RSH-CAM's by our DFT code. These values leave out spin–orbit coupling, which narrows the ground state's gap by 0.02 eV. DD-RSH-CAM's share of exact exchange falls from 100% at short range to 32% at long range, which is the inverse of the crystal's electronic permittivity, and is half way between at 0.3 Å. Where a band edge is made of d levels whose shell isn't full, DD-RSH-CAM's gap can be far too wide: by 1 to 3 eV in the monoxides from MnO to NiO (Liu et al., 2020, J. Phys.: Condens. Matter 32, 015502). In our tests it is 0.7 eV too wide in TiO₂, whose shell is empty, and in LiCoO₂, whose cobalt has no moment, it is 6.5 eV where HSE06 gives 4.2.", "The defect is neutral at every Fermi level, with no level found in the gap. No positive state was found to be stable in the gap. No negative state was found to be stable in the gap.", "Counting from the valence-band top, the study from r²SCAN's energies, in HSE06's gap of 4.6 eV, has no level in the gap.", "At a charge of 0, one H atom nearby moves 1.3 Å, into the empty site, and then has 1 H at 1.47 Å.", "At a charge of 0, DD-RSH-CAM leaves a force of 1.0 eV/Å, net of any in the perfect cell, on an atom, so that state might gain up to some tenths of an eV by relaxing.", "It didn't settle on every site, so a lower one may have been missed. No run was made at a negative charge, since the search stops where PBEsol shows no level of the defect's own for more electrons, so such a state isn't ruled out."]}, "run_times": {"this_property": ["Our DFT code, r²SCAN DFPT permittivity and Born charges with their ground state (38 atoms, 24 k-points, further k-points of its own for the field's response): 23 s on 16 vCPUs (AMD EPYC).", "Our DFT code, RPA@r²SCAN dielectric matrix at one q-point with its ground state (38 atoms, 3 k-points, 1,511 empty bands, 150 eV screening cutoff): 55 s on 16 vCPUs (Intel Xeon).", "Our DFT code, DD-RSH-CAM single point (38 atoms, 18 k-points): 1.8 min on 16 vCPUs (AMD EPYC).", "Our DFT code, DD-RSH-CAM's screened stand-in single point with band energies (38 atoms, 18 k-points, bands at 4 k-points): 2.8 min on 16 vCPUs (Intel Xeon).", "Our DFT code, r²SCAN single point (38 atoms, 24 k-points): 15 s on 4 vCPUs (Intel Xeon).", "Our DFT code, HSE06 single point with band energies (38 atoms, 18 k-points, bands at 4 k-points): 2.6 min on 16 vCPUs (Intel Xeon).", "Our DFT code, r²SCAN single point with band energies (38 atoms, 60 k-points, bands at 4 k-points): 21 s on 16 vCPUs (Intel Xeon).", "Our DFT code, r²SCAN DFPT Γ-point phonons, permittivity and Born charges with their ground state (38 atoms, 24 k-points, further k-points of its own for the field's response): 82 s on 16 vCPUs (Intel Xeon).", "pydefect, finite-size charge corrections, 3 runs: 2 to 3 s each on 4 vCPUs (AMD EPYC), summing to 8 s.", "Its runs, timed or not, include those on the perfect crystal, and the semilocal search for the defect's structures."]}}